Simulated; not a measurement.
{"formula": "SrCuTeO6", "space_group": "P312", "property": "band gap and magnetic moments under pressure", "method": {"name": "r²SCAN, from cells of slightly less and more volume with the shape and atoms relaxed, at 0 K", "program": "dft", "known_error": "In our tests of r²SCAN on nine mostly stiff crystals without moments, the gap's dE/d ln V was on average 1.0 eV from the measured one and its dE/dP 7 meV per GPa, though a soft crystal's error per GPa can be many times that, and those tests say nothing of a magnet's slopes."}, "notes": ["The slopes leave out spin–orbit coupling, which can change them.", "The remaining notes are on the crystal's structure and ground state.", "r²SCAN can choose the wrong magnetic order, or give one to a crystal that really has none."], "caution": "Some of these results are doubtful; see the notes after them.", "structure": {"cell": {"a": 5.092, "c": 5.431}, "sites": [["Sr", "1a", 0, 0, 0], ["Cu", "1d", "1/3", "2/3", 0.5], ["Te", "1f", "2/3", "1/3", 0.5], ["O", "6l", 0.3801, 0.0015, 0.7002]], "relaxed_in": "r²SCAN", "starting_structure": "a calculated one from the Alexandria database"}, "values": {"gap_slope_with_pressure_meV_per_GPa": -3.3, "gap_slope_with_log_volume_eV": 0.31, "least_direct_gap_slope_with_log_volume_eV": -0.1, "log_moment_slope_with_log_volume": 0.3, "hydrostatic_bulk_modulus_GPa": 94.6}, "ground_state": {"method": "r²SCAN", "program": "dft", "energy_above_hull_meV_per_atom": 69, "band_gap_eV": 0.49, "band_gap_with_spin_orbit_eV": 0.49, "magnetic_order": "antiferromagnetic"}, "notes_on_the_results": {"notes": ["With 2% less and more volume (steps of 0.02 in ln V), and the shape and atoms relaxed, in the same magnetic order, the pressure changes by +1.98 and −1.80 GPa, which is a bulk modulus of 94.6 GPa. Each 1% of volume changes a by 0.21% and c by 0.58%.", "The r²SCAN gap changes by −7 meV when squeezed and by +6 meV when stretched, so dE/d ln V is 0.31 eV and dE/dP is −3.3 meV per GPa.", "The least direct gap changes by +2 meV when squeezed and by −2 meV when stretched, so its dE/d ln V is −0.10 eV and its dE/dP is 1.0 meV per GPa.", "The integral of the spin density's size, which is 0.13 μB per atom, changes by −0.58% when squeezed and by +0.62% when stretched, so d ln m/d ln V is 0.30.", "A slope of under 1 eV in the volume is within the method's error, so even its sign is unsure.", "The remaining notes are on the crystal's structure and ground state.", "A distortion to a lower symmetry strains the crystal by up to 2.1% and shifts atoms by up to 0.08 Å, which is averaged out in the structure that is given.", "Without a U, the gap in r²SCAN of a compound with moments on an open d shell can be several times too narrow."]}, "run_times": {"this_property": ["r²SCAN relaxation in a fixed cell, 9 runs (18 atoms, 150 k-points, spin-polarised): from 36 s (5 steps) to 3.6 min (6 steps) on 16 vCPUs, summing to 13 min.", "r²SCAN single point with band energies, 3 runs (18 atoms, 150 k-points, spin-polarised): from 26 s (bands at 98 k-points) to 58 s (bands at 62 k-points) on 16 vCPUs, summing to 2.1 min.", "Together these used 4.2 vCPU-hours."]}}